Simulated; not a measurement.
{"series": "Sn on Hf's site in monoclinic HfO2, at each charge, as a scatterer of heat", "what_changes": "the charge", "about": "These values are gathered from the members' own records, and the series may have further members that aren't given here. A pair of members is compared in the methods that have both. The methods disagree on it if two put it in opposite orders, each by more than any stated margin, and it's otherwise too close to tell if one is within that margin. Signs are counted likewise. A percentage is null where the mean size is within the margin. Agreement between methods doesn't show that they're right.", "quantities": [{"quantity": "the thermal resistivity that 1e20 defects per cm³ add at 300 K, in m K/kW", "methods_and_checks": ["Each value is from VASP's force constants in that method, our T-matrix for one defect, and phono3py's Boltzmann equation, with our own sum over the three lowest branches. HSE06 and PBEsol take part of their force constants from r²SCAN, so the three aren't independent. Scattering by free carriers is left out, and for dopants that give them the measured added resistivity is typically four times r²SCAN's. For other impurities r²SCAN's is typically off by a factor of 1.6, either way. Both missed our pass mark of 1.5. Defects nearly always lower the conductivity, so the tally of signs says little here."], "members": [{"member": "a charge of 0", "r²SCAN": 4.37, "HSE06": 5.3, "PBEsol": 3.58}, {"member": "a charge of −2", "r²SCAN": 15.3, "HSE06": 15.2, "PBEsol": 14.4}], "agreement": {"all methods": {"on_each_member's_sign": {"agree": 2, "disagree": 0}, "on_each_pair's_order": {"agree": 1, "disagree": 0}}, "HSE06 against r²SCAN": {"on_each_member's_sign": {"agree": 2, "disagree": 0}, "on_each_pair's_order": {"agree": 1, "disagree": 0}, "mean_difference": 0.415, "mean_absolute_difference_as_percent_of_the_mean_size": 5.2, "mean_absolute_difference_in_changes_between_members_as_percent_of_their_mean_size": 9.4}, "PBEsol against r²SCAN": {"on_each_member's_sign": {"agree": 2, "disagree": 0}, "on_each_pair's_order": {"agree": 1, "disagree": 0}, "mean_difference": -0.845, "mean_absolute_difference_as_percent_of_the_mean_size": 8.6, "mean_absolute_difference_in_changes_between_members_as_percent_of_their_mean_size": 1.0}}}, {"quantity": "the fall in the conductivity, as a mean over directions, at 300 K with 1e20 defects per cm³, in per cent", "methods_and_checks": ["Each value is from VASP's force constants in that method, our T-matrix for one defect, and phono3py's Boltzmann equation, with our own sum over the three lowest branches. HSE06 and PBEsol take part of their force constants from r²SCAN, so the three aren't independent. Scattering by free carriers is left out, and for dopants that give them the measured added resistivity is typically four times r²SCAN's. For other impurities r²SCAN's is typically off by a factor of 1.6, either way. Both missed our pass mark of 1.5. Defects nearly always lower the conductivity, so the tally of signs says little here."], "members": [{"member": "a charge of 0", "r²SCAN": 5.4, "HSE06": 6.5, "PBEsol": 4.5}, {"member": "a charge of −2", "r²SCAN": 16.7, "HSE06": 16.6, "PBEsol": 16.0}], "agreement": {"margin": 1.0, "all methods": {"on_each_member's_sign": {"agree": 2, "disagree": 0}, "on_each_pair's_order": {"agree": 1, "disagree": 0}}, "HSE06 against r²SCAN": {"on_each_member's_sign": {"agree": 2, "disagree": 0}, "on_each_pair's_order": {"agree": 1, "disagree": 0}, "mean_difference": 0.5, "mean_absolute_difference_as_percent_of_the_mean_size": 5.4, "mean_absolute_difference_in_changes_between_members_as_percent_of_their_mean_size": 10.6}, "PBEsol against r²SCAN": {"on_each_member's_sign": {"agree": 2, "disagree": 0}, "on_each_pair's_order": {"agree": 1, "disagree": 0}, "mean_difference": -0.8, "mean_absolute_difference_as_percent_of_the_mean_size": 7.2, "mean_absolute_difference_in_changes_between_members_as_percent_of_their_mean_size": 1.8}}}, {"quantity": "the guest's mean stiffness against being moved alone, as a change in per cent from that of the atom that it replaces", "methods_and_checks": ["Each value is from VASP's force constants in that method, our T-matrix for one defect, and phono3py's Boltzmann equation, with our own sum over the three lowest branches. HSE06 and PBEsol take part of their force constants from r²SCAN, so the three aren't independent. Scattering by free carriers is left out, and for dopants that give them the measured added resistivity is typically four times r²SCAN's. For other impurities r²SCAN's is typically off by a factor of 1.6, either way. Both missed our pass mark of 1.5."], "members": [{"member": "a charge of 0", "r²SCAN": -4.0, "HSE06": -4.0, "PBEsol": -8.0}, {"member": "a charge of −2", "r²SCAN": -47.0, "HSE06": -47.0, "PBEsol": -48.0}], "agreement": {"margin": 2.0, "all methods": {"on_each_member's_sign": {"agree": 2, "disagree": 0}, "on_each_pair's_order": {"agree": 1, "disagree": 0}}, "HSE06 against r²SCAN": {"on_each_member's_sign": {"agree": 2, "disagree": 0}, "on_each_pair's_order": {"agree": 1, "disagree": 0}, "mean_difference": 0.0, "mean_absolute_difference_as_percent_of_the_mean_size": 0.0, "mean_absolute_difference_in_changes_between_members_as_percent_of_their_mean_size": 0.0}, "PBEsol against r²SCAN": {"on_each_member's_sign": {"agree": 2, "disagree": 0}, "on_each_pair's_order": {"agree": 1, "disagree": 0}, "mean_difference": -2.5, "mean_absolute_difference_as_percent_of_the_mean_size": 9.8, "mean_absolute_difference_in_changes_between_members_as_percent_of_their_mean_size": 7.0}}}]}